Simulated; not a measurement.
{"formula": "ScZr6Zn2", "space_group": "C2/m", "property": "relaxed structure and formation energy", "method": {"name": "r²SCAN", "program": "dft", "known_error": "On alloys and other crystals with few anions or none in our tests, it missed measured formation enthalpies by 0.05 eV per atom and volumes by 1.5% on average. Its competing phases and elements may have used any of our builds. Put on one zero, their energies agreed within 0.13 meV per atom in nine of ten, but about one magnetic run in fifty ended in another state."}, "notes": ["A learned potential took the relaxation's first steps, and DFT finished it. No distortion of lower symmetry was looked for, except any that an order of spins or orbitals brings, so the crystal may be unstable against one.", "The hull is built from a list of measured and predicted phases of these elements, in the same method. Most of those were relaxed by a learned potential and then loosely by DFT, which in a few left the potential's cell as it was.", "In our tests the cohesive energies of 22 transition metals missed by 0.4 eV per atom on average, and a compound carries its elements' errors in proportion.", "The states at the Fermi level are averaged over about 0.1 eV.", "A label such as Zr1 counts that element's sites, in the structure's order.", "The formation energy is relative to hcp Sc (ferromagnetic in r²SCAN, unlike the real metal; the moments lower that metal by about 40 meV per Sc atom), ω-Zr (lower in r²SCAN than its usual form) and hcp Zn.", "Our list of phases has no other structure of this formula, so none was compared."], "values": {"formation_energy_eV_per_atom": -0.097, "energy_above_hull_meV_per_atom": 65, "cohesive_energy_eV_per_atom": 4.67, "band_gap_eV": 0.0, "states_at_fermi_level_per_eV_per_atom": 0.88, "unenhanced_sommerfeld_coefficient_mJ_per_K2_per_mol_of_atoms": 2.08, "density_g_per_cm3": 6.23, "volume_Å3_per_atom": 21.42, "magnetic_order": "none", "dimensions_of_bonding": 3, "is_polar": false, "nearest_neighbours_Å": {"Sc–Zn": 2.79, "Zr–Zn": 2.88}, "neighbours": {"Sc": "4 Zn at 2.79 Å, 2 Sc at 3.27 Å and 8 Zr (4 at 3.30, 2 at 3.47 and 2 at 3.63 Å)", "Zr1": "2 Zn at 2.88 Å, 10 Zr at 3.13 to 3.35 Å and 1 Sc at 3.63 Å", "Zr2": "2 Zn at 2.92 Å, 7 Zr at 3.03 to 3.27 Å and 3 Sc (2 at 3.30 and 1 at 3.47 Å)", "Zr3": "2 Zn at 2.99 Å and 10 Zr at 3.03 to 3.29 Å [anticuboctahedron]", "Zn": "2 Sc at 2.79 Å, 6 Zr (2 at 2.88, 2 at 2.92 and 2 at 2.99 Å) and 2 Zn at 3.27 Å"}, "lowest_mixture_of_other_formulas": [{"formula": "ScZr8", "space_group": "P6/mmm", "share_of_atoms": 0.556, "formation_energy_eV_per_atom": -0.02, "structure_is_by_analogy": true}, {"formula": "ZrZn", "space_group": "Pm-3m", "share_of_atoms": 0.346, "formation_energy_eV_per_atom": -0.322, "structure_is_from": "the Materials Project"}, {"formula": "ScZn", "space_group": "Pm-3m", "share_of_atoms": 0.099, "formation_energy_eV_per_atom": -0.407, "structure_is_from": "the Materials Project"}], "energy_above_that_mixture_meV_per_atom": 65}, "structure": {"cell": {"a": 11.642, "b": 3.273, "c": 10.587, "beta": 107.1}, "sites": [["Sc", "2a", 0, 0, 0], ["Zr", "4i", 0.0154, 0, 0.3478], ["Zr", "4i", 0.3114, 0, 0.124], ["Zr", "4i", 0.3092, 0, 0.4095], ["Zn", "4i", 0.3638, 0, 0.7981]], "relaxed_in": "r²SCAN", "before_relaxation": {"source": "a calculated one from the Alexandria database", "space_group": "C2/m", "cell": {"a": 11.691, "b": 3.259, "c": 10.672, "beta": 107.65}, "sites": [["Sc", "2a", 0, 0, 0], ["Zr", "4i", 0.0143, 0, 0.348], ["Zr", "4i", 0.3123, 0, 0.1231], ["Zr", "4i", 0.312, 0, 0.413], ["Zn", "4i", 0.362, 0, 0.795]]}}, "notes_on_the_results": {"notes": ["No lower state came from starting with parallel or opposed spins."]}, "run_times": {"relaxation_and_ground_state": ["The learned potential PET-MAD, first guess at the structure, which DFT may not use (9 atoms): 9 s on 4 vCPUs (AMD EPYC).", "r²SCAN single point, 3 runs (9 atoms): from 14 s (240 k-points, light settings) to 18 s (54 k-points, spin-polarised) on 4 vCPUs (AMD EPYC), summing to 47 s.", "r²SCAN single point, 11 runs: from 8 s (9 atoms, 192 k-points, spin-polarised, light settings) to 19 s (18 atoms, 120 k-points, spin-polarised, light settings) on 16 vCPUs (AMD EPYC), summing to 2.0 min.", "r²SCAN relaxation (9 atoms, 225 k-points, 6 steps): 13 s on 16 vCPUs (AMD EPYC).", "r²SCAN single point with band energies (9 atoms, 225 k-points, bands at 327 k-points): 18 s on 16 vCPUs (AMD EPYC).", "Together these used 44 vCPU-minutes."]}}